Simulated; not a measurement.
{"formula": "Sr2SnO4", "space_group": "P4_2/ncm", "property": "elastic stiffness", "method": {"name": "r²SCAN, from the stresses under strains of about 1% with the atoms relaxed, at 0 K", "program": "dft", "known_error": "In our tests of r²SCAN on semiconductors and insulators without moments, the bulk modulus was typically 6% from the measured one (167 crystals), and the shear modulus 4%, mostly too high (57)."}, "notes": ["The constants are the independent ones, in Voigt's notation, with x along a and y in the plane of a and b.", "The first three moduli are a polycrystal's, as Hill's means of Reuss's and Voigt's bounds, and they give the sound speeds and the Debye temperature. The hydrostatic bulk modulus is a single crystal's, in the limit of zero pressure. The minimum conductivity is Cahill's estimate of what vibrations alone would carry in the same solid fully disordered, at high temperature, and isn't the crystal's.", "An elastically stable crystal can still have unstable vibrations.", "The values leave out spin–orbit coupling.", "The remaining notes are on the crystal's structure and ground state.", "The gap in r²SCAN is typically 20 to 30% too narrow, by our tests."], "values": {"bulk_modulus_GPa": 123, "shear_modulus_GPa": 56.8, "young_modulus_GPa": 148, "poisson_ratio": 0.3, "elastically_stable": true, "elastic_constants_GPa": {"C11": 169, "C12": 95.2, "C13": 90.8, "C33": 221, "C44": 59.6, "C66": 80.3}, "density_g_per_cm3": 5.71, "hydrostatic_bulk_modulus_GPa": 122, "bulk_modulus_bounds_GPa": [122, 124], "shear_modulus_bounds_GPa": [55.0, 58.7], "universal_anisotropy_index": 0.35, "bulk_over_shear_modulus": 2.16, "young_moduli_along_x_y_z_GPa": [106, 106, 158], "linear_compressibilities_along_x_y_z_per_TPa": [3.11, 3.11, 1.97], "longitudinal_sound_speed_km_per_s": 5.9, "transverse_sound_speed_km_per_s": 3.15, "mean_sound_speed_km_per_s": 3.52, "debye_temperature_K": 427, "minimum_lattice_thermal_conductivity_W_per_m_K": 1.1}, "measured": ["Measured on Sr2SnO4 (I4/mmm): bulk modulus 122 GPa (powder, synchrotron XRD in a diamond anvil cell)."], "structure": {"origin_choice": 2, "cell": {"a": 5.772, "c": 12.501}, "sites": [["Sr", "8i", 0.0117, 0.0117, 0.1468], ["Sn", "4c", 0, 0, 0.5], ["O", "4a", 0.75, 0.25, 0], ["O", "4e", 0.25, 0.25, 0.4752], ["O", "8i", 0.0365, 0.0365, 0.6628]], "relaxed_in": "r²SCAN", "starting_structure": "a calculated one from the Materials Project"}, "ground_state": {"method": "r²SCAN", "program": "dft", "energy_above_hull_meV_per_atom": 0, "magnetic_order": "none"}, "run_times": {"this_property": ["r²SCAN relaxation in a fixed cell for the elastic constants, 5 runs (28 atoms, 75 k-points): from 35 s (3 steps) to 1.8 min (8 steps) on 16 vCPUs, summing to 5.0 min."]}}